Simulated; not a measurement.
{"formula": "KPbPSe4", "space_group": "P2_1/m", "property": "Bader charges", "method": {"name": "r²SCAN+rVV10, with Bader's analysis of the density", "program": "our DFT code", "known_error": "In our tests on over 100 crystals, our DFT code's and VASP's mean charges of an element differed by 0.01 e in the median, and by about 0.3 e at most, in perchlorates, where our DFT code's match a calculation with all the electrons."}, "notes": ["Sites are numbered by element in the order of the structure's list, and are given only where an element's atoms differ by 0.05 e or more.", "A Bader charge is not an oxidation state: in a salt it's usually smaller, and in an alloy it also counts how the atoms share the space.", "Our own script averages the atoms' charges, and gives any maximum of the density on a bond between two like atoms of a non-metal or metalloid to those atoms.", "The values leave out spin–orbit coupling.", "The remaining notes are on the crystal's structure and ground state.", "With spin–orbit coupling a gap in r²SCAN+rVV10 is usually too narrow, so it needn't be nearer the real one than the gap without."], "caution": "The crystal's structure or ground state is in some doubt; see the notes after the results.", "structure": {"cell": {"a": 6.878, "b": 6.924, "c": 8.835, "beta": 107.68}, "sites": [["K", "2e", 0.2245, 0.25, 0.431], ["Pb", "2e", 0.2602, 0.25, 0.951], ["P", "2e", 0.7014, 0.25, 0.806], ["Se", "2e", 0.8815, 0.25, 0.0606], ["Se", "2e", 0.8965, 0.25, 0.6493], ["Se", "4f", 0.4966, 0.5023, 0.7569]], "relaxed_in": "r²SCAN+rVV10", "starting_structure": "a calculated one from the Open Quantum Materials Database"}, "values": {"mean_charges_e": {"K": 0.83, "Pb": 1.03, "P": 0.55, "Se": -0.6}, "charges_of_unlike_sites_e": {"Se1": -0.6, "Se2": -0.65, "Se3": -0.58}, "mean_basin_volumes_Å3": {"K": 22.0, "Pb": 25.0, "P": 14.3, "Se": 34.8}}, "ground_state": {"method": "r²SCAN+rVV10", "program": "our DFT code", "energy_above_hull_meV_per_atom": 0, "magnetic_order": "none"}, "notes_on_the_results": {"notes": ["The remaining notes are on the crystal's structure and ground state.", "Spin–orbit coupling narrows the gap in r²SCAN+rVV10 little, if at all. In our tests on such compounds of Pb, Bi or Po, that gap was typically 20 to 30% narrower than HSE06's, which may itself be too wide."]}, "run_times": {"this_property": ["Our DFT code, r²SCAN+rVV10 single point with Bader charges (14 atoms, 96 k-points): 31 s on 16 vCPUs (Intel Xeon)."]}}